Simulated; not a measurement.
{"material": "amorphous SiO₂/largely crystalline HfO₂ with an oxide layer of 75% Mg and 25% V", "family": "dipole layers between amorphous silica and largely crystalline hafnia", "design": {"dopant": "V", "codopant": "Mg", "share": 75}, "added_cations_1e14_per_cm2": {"Mg": 5.44, "V": 1.81}, "method": "Learned potentials made this structure. NEP89 quenched the two films, and PET-MAD relaxed them, and then, with every mass set to 25 u, melted the middle of the stack at 5000 K, held it at 3200 K for 4.5 ps, cooled it to 1400 K in 9 ps and then to 100 K, and relaxed it. r²SCAN at 500 eV (PAW, Γ point, dipole correction) then relaxed it for up to 12 steps, towards 0.12 eV/Å. Atoms tagged 0 stayed where the potentials put them, and those tagged 2 moved as one body. The undoped stacks' and crystalline oxides' values were calculated beforehand in the DFT code, with the same PAW files. A threshold shift is the vacuum step of a blank, which is the same stack with a layer of HfO₂, less this stack's.", "check_against_measurements": "This method missed its check: for six elements, differences between mean shifts were 0.32 V off, where 0.25 was allowed and predicting no change gives 0.44. That supports a large change's direction, and not its size. The other quantities are unchecked. No measured shift was compared for V.", "limits": "There is no silicon channel, gate metal or fixed charge, and the layer was put at the interface by hand. The potentials have no explicit long-range electrostatics. PET-MAD's energies favour large dipoles more than r²SCAN's do, so it probably exaggerates differences between layers. The slab's free faces can set its gap. The melt's height is fixed by an assumed volume for each oxide, which the added thickness mostly repeats.", "note": "This is one small glass. Its step scatters from glass to glass by 0.6 to 1.2 V, depending on the layer, so only the mean of many is a prediction. A state's shares are as the DFT code divides it among the atoms, and another division would give other shares.", "zero_of_the_shifts": "The blank only adds HfO₂ to HfO₂, which should shift nothing, yet its vacuum step lies 0.26 ± 0.05 V from that of the stack with no layer, for an unknown cause. So the zero of these shifts is unsure by about that much, and those from the blank were mostly more negative than the measured ones.", "threshold_shift_of_all_cells_V": {"mean": -0.298, "standard_error": 0.081, "cells": 127, "mean_from_the_stack_with_no_layer": -0.029}, "r2SCAN": {"vacuum_step_hafnia_less_silica_eV": -1.586, "slab_gap_eV": 2.203, "highest_filled_state_shares": {"O": 0.93, "Si": 0.0, "Hf": 0.04, "Mg": 0.01, "V": 0.02}, "lowest_empty_state_shares": {"O": 0.28, "Si": 0.02, "Hf": 0.01, "Mg": 0.0, "V": 0.69}, "threshold_shift_V": 0.559, "largest_force_left_eV_per_angstrom": 0.046, "dopants": {"Mg": {"effective_coordination_number": 4.34, "oxygen_bond_angstrom": 2.03, "share_of_its_oxygens_on_Si": 0.45, "share_of_its_oxygens_on_Hf": 0.4}, "V": {"effective_coordination_number": 3.9, "oxygen_bond_angstrom": 1.707, "share_of_its_oxygens_on_Si": 0.25, "share_of_its_oxygens_on_Hf": 0.25}}, "Si_O_Si_bridges": 42, "oxygens_on_one_Si": 13, "O_O_bonds": 0}, "structure_from_the_learned_potentials": {"cell_angstrom": [10.5, 10.5, 29.0], "elements": "O Si O Si O O O O O O Si O Si O O O O Si O Si O O O Si O O Si O O O O Si Si Si O O Si O Si O O O O O O O Si Si Si O Si O Si Si O Si O O O O Si O Si Si O O O O O O Si O O Hf O O O O O O O Hf O O Hf O O Hf Hf Hf Hf O O O O O Hf O O O O O Hf O Hf Hf Hf O Hf O Hf Hf O O O Hf O Hf Hf O O O O Hf O O O O O O Hf O O Hf O O Hf O O Hf Hf O O O O O O Mg O O Mg V O V O Mg O Mg Mg O O Mg O", "tags": "1000110001011011010110111001100111110001110011100010011110000100000001001121121222111222111222112121122121211221121121122122122221122211211222111111111111111111111", "positions_angstrom": [[9.451, 2.264, 12.333], [8.499, 0.38, 6.665], [6.005, 5.307, 8.257], [9.253, 5.872, 7.2], [6.484, 1.305, 15.246], [6.876, 3.408, 10.094], [2.183, 1.842, 8.445], [8.112, 10.235, 8.108], [0.698, 2.908, 6.525], [6.19, 8.827, 9.229], [9.8, 2.844, 7.372], [10.205, 6.212, 10.836], [0.992, 1.765, 9.532], [5.594, 0.103, 7.638], [2.283, 5.766, 11.114], [7.02, 0.16, 10.452], [1.512, 9.627, 8.114], [6.846, 8.85, 10.69], [10.091, 1.973, 8.708], [9.498, 7.385, 9.99], [4.356, 4.375, 9.953], [7.318, 10.379, 5.653], [5.166, 3.073, 16.544], [3.729, 5.05, 11.283], [6.755, 2.052, 12.904], [7.854, 5.862, 6.367], [1.434, 7.113, 6.35], [1.102, 0.447, 10.417], [2.556, 8.634, 10.122], [1.994, 0.681, 6.085], [9.397, 4.352, 7.738], [0.866, 5.905, 11.969], [2.95, 3.074, 13.615], [0.387, 2.969, 12.121], [0.399, 4.473, 12.616], [5.178, 10.396, 13.519], [5.011, 2.874, 6.45], [5.503, 6.865, 6.149], [4.252, 7.87, 6.157], [5.884, 8.469, 11.885], [1.202, 9.448, 12.438], [0.998, 2.957, 10.622], [9.069, 6.907, 8.463], [4.816, 9.271, 5.441], [10.473, 8.661, 10.086], [0.953, 6.821, 13.23], [5.292, 7.304, 12.862], [2.5, 8.381, 8.506], [2.096, 2.129, 6.841], [8.59, 2.023, 6.642], [1.226, 9.377, 10.833], [5.71, 4.23, 5.869], [5.738, 3.947, 9.133], [6.535, 2.232, 16.669], [8.162, 7.944, 10.766], [5.645, 1.438, 13.871], [1.493, 7.94, 16.366], [1.685, 7.072, 7.97], [0.053, 6.23, 6.232], [9.991, 10.393, 6.359], [1.025, 9.971, 6.584], [4.823, 6.067, 11.955], [6.66, 10.376, 8.82], [6.28, 5.552, 6.656], [3.852, 8.416, 7.624], [5.303, 1.534, 5.568], [3.381, 3.003, 6.416], [5.571, 2.79, 7.994], [1.128, 8.597, 5.756], [4.178, 2.098, 13.994], [5.718, 0.02, 6.015], [2.946, 6.941, 5.665], [8.269, 6.203, 16.102], [6.339, 6.894, 16.118], [6.459, 9.207, 21.739], [4.548, 2.583, 19.644], [2.985, 0.082, 17.81], [6.456, 3.96, 21.74], [6.29, 7.091, 14.083], [8.209, 3.634, 23.551], [8.208, 8.886, 23.552], [4.706, 5.075, 22.034], [2.588, 3.928, 14.91], [9.77, 2.959, 18.184], [10.11, 1.266, 19.338], [9.957, 9.208, 21.735], [1.215, 1.192, 23.499], [8.207, 10.323, 22.026], [1.017, 4.011, 18.422], [2.887, 1.542, 19.299], [8.31, 4.494, 17.476], [9.96, 1.234, 21.544], [4.709, 1.192, 23.498], [2.955, 3.961, 21.741], [6.329, 8.136, 17.966], [0.119, 0.246, 17.473], [4.709, 10.322, 22.026], [4.862, 10.442, 19.828], [1.206, 3.632, 23.559], [4.738, 5.765, 19.901], [3.489, 8.143, 18.466], [6.458, 6.484, 21.549], [2.957, 7.738, 23.13], [8.252, 5.271, 19.744], [2.957, 2.485, 23.126], [3.687, 4.297, 16.512], [9.958, 2.488, 23.127], [3.876, 7.991, 13.505], [1.462, 9.043, 17.992], [1.203, 8.885, 23.553], [1.208, 5.073, 22.033], [9.904, 6.835, 19.458], [6.568, 5.503, 17.755], [2.96, 1.238, 21.538], [8.252, 0.37, 19.697], [2.902, 6.508, 19.429], [4.703, 3.632, 23.554], [6.611, 6.56, 19.444], [4.765, 9.612, 17.933], [9.961, 3.957, 21.74], [8.201, 1.195, 23.496], [1.144, 5.297, 19.97], [1.214, 6.445, 23.502], [1.206, 10.324, 22.025], [8.164, 7.834, 19.838], [2.962, 6.488, 21.546], [2.956, 9.213, 21.744], [9.957, 6.484, 21.549], [8.21, 6.444, 23.504], [10.142, 5.546, 17.772], [6.213, 1.614, 19.509], [6.456, 1.235, 21.54], [4.709, 8.882, 23.552], [6.459, 7.736, 23.131], [4.69, 5.899, 15.977], [1.178, 2.566, 19.847], [9.958, 7.74, 23.128], [1.237, 7.771, 19.575], [1.194, 0.031, 19.822], [6.456, 2.487, 23.124], [8.21, 5.074, 22.031], [4.708, 6.442, 23.508], [9.859, 8.292, 17.972], [7.135, 2.837, 18.215], [9.819, 1.064, 14.813], [6.0, 0.8, 17.624], [7.839, 3.171, 15.956], [1.452, 8.235, 14.295], [2.54, 5.38, 17.822], [10.125, 8.96, 15.106], [8.329, 2.247, 14.206], [9.646, 10.316, 16.006], [3.467, 3.868, 12.345], [4.098, 9.428, 14.45], [4.887, 8.989, 15.907], [8.121, 9.22, 18.441], [2.511, 2.846, 17.709], [0.896, 0.436, 13.641], [10.061, 7.144, 16.322], [8.126, 10.063, 16.578], [1.572, 2.216, 13.115], [7.665, 2.112, 11.2], [2.556, 10.065, 14.653]]}, "structure_after_r2SCAN": {"cell_angstrom": [10.5, 10.5, 29.0], "elements": "O Si O Si O O O O O O Si O Si O O O O Si O Si O O O Si O O Si O O O O Si Si Si O O Si O Si O O O O O O O Si Si Si O Si O Si Si O Si O O O O Si O Si Si O O O O O O Si O O Hf O O O O O O O Hf O O Hf O O Hf Hf Hf Hf O O O O O Hf O O O O O Hf O Hf Hf Hf O Hf O Hf Hf O O O Hf O Hf Hf O O O O Hf O O O O O O Hf O O Hf O O Hf O O Hf Hf O O O O O O Mg O O Mg V O V O Mg O Mg Mg O O Mg O", "tags": "1000110001011011010110111001100111110001110011100010011110000100000001001121121222111222111222112121122121211221121121122122122221122211211222111111111111111111111", "positions_angstrom": [[9.418, 2.12, 12.25], [8.499, 0.38, 6.665], [6.005, 5.307, 8.257], [9.253, 5.872, 7.2], [6.483, 1.082, 15.123], [6.867, 3.422, 10.104], [2.183, 1.842, 8.445], [8.112, 10.235, 8.108], [0.698, 2.908, 6.525], [6.225, 8.794, 9.158], [9.8, 2.844, 7.372], [10.134, 6.13, 10.826], [0.99, 1.724, 9.522], [5.594, 0.103, 7.638], [2.206, 5.635, 11.12], [6.971, 0.118, 10.456], [1.512, 9.627, 8.114], [6.812, 8.79, 10.642], [10.091, 1.973, 8.708], [9.48, 7.345, 9.996], [4.306, 4.331, 9.876], [7.318, 10.379, 5.653], [5.223, 2.898, 16.393], [3.657, 4.919, 11.231], [6.702, 1.953, 12.823], [7.854, 5.862, 6.367], [1.434, 7.113, 6.35], [1.081, 0.401, 10.412], [2.577, 8.616, 10.116], [1.994, 0.681, 6.085], [9.397, 4.352, 7.738], [0.778, 5.78, 11.958], [2.927, 2.923, 13.518], [0.344, 2.856, 12.084], [0.299, 4.35, 12.598], [5.143, 10.26, 13.37], [5.011, 2.874, 6.45], [5.503, 6.865, 6.149], [4.252, 7.87, 6.157], [5.797, 8.312, 11.756], [1.219, 9.336, 12.408], [1.002, 2.91, 10.612], [9.069, 6.907, 8.463], [4.816, 9.271, 5.441], [10.493, 8.589, 10.075], [0.853, 6.681, 13.23], [5.262, 7.16, 12.774], [2.5, 8.381, 8.506], [2.096, 2.129, 6.841], [8.59, 2.023, 6.642], [1.232, 9.325, 10.809], [5.71, 4.23, 5.869], [5.738, 3.947, 9.133], [6.561, 2.016, 16.544], [8.161, 7.945, 10.766], [5.613, 1.291, 13.775], [1.551, 7.761, 16.224], [1.685, 7.072, 7.97], [0.053, 6.23, 6.232], [9.991, 10.393, 6.359], [1.025, 9.971, 6.584], [4.759, 5.898, 11.933], [6.66, 10.376, 8.82], [6.28, 5.552, 6.656], [3.852, 8.416, 7.624], [5.303, 1.534, 5.568], [3.381, 3.003, 6.416], [5.571, 2.79, 7.994], [1.128, 8.597, 5.756], [4.14, 1.941, 13.933], [5.718, 0.02, 6.015], [2.946, 6.941, 5.665], [8.324, 5.967, 15.944], [6.411, 6.682, 15.976], [6.528, 8.958, 21.582], [4.61, 2.344, 19.521], [3.038, -0.149, 17.672], [6.525, 3.711, 21.584], [6.307, 6.974, 13.957], [8.278, 3.385, 23.394], [8.277, 8.637, 23.395], [4.775, 4.826, 21.877], [2.586, 3.824, 14.787], [9.827, 2.713, 18.03], [10.166, 1.026, 19.181], [10.026, 8.96, 21.579], [1.284, 0.943, 23.342], [8.276, 10.074, 21.869], [1.077, 3.765, 18.259], [2.95, 1.314, 19.146], [8.37, 4.259, 17.328], [10.029, 0.985, 21.388], [4.778, 0.943, 23.341], [3.024, 3.712, 21.584], [6.367, 7.894, 17.823], [0.152, 0.015, 17.332], [4.778, 10.073, 21.87], [4.94, 10.196, 19.684], [1.274, 3.383, 23.402], [4.798, 5.516, 19.741], [3.539, 7.912, 18.337], [6.527, 6.236, 21.392], [3.026, 7.489, 22.974], [8.314, 5.012, 19.58], [3.026, 2.236, 22.969], [3.74, 4.117, 16.364], [10.027, 2.239, 22.97], [3.852, 7.848, 13.432], [1.522, 8.811, 17.869], [1.272, 8.636, 23.396], [1.276, 4.824, 21.877], [9.966, 6.585, 19.297], [6.625, 5.262, 17.594], [3.029, 0.989, 21.382], [8.316, 0.117, 19.546], [2.96, 6.268, 19.28], [4.772, 3.383, 23.398], [6.666, 6.299, 19.287], [4.808, 9.379, 17.799], [10.03, 3.708, 21.583], [8.269, 0.946, 23.339], [1.209, 5.039, 19.813], [1.283, 6.196, 23.346], [1.275, 10.076, 21.869], [8.219, 7.569, 19.685], [3.031, 6.239, 21.39], [3.025, 8.964, 21.587], [10.026, 6.235, 21.392], [8.278, 6.195, 23.348], [10.209, 5.306, 17.605], [6.269, 1.378, 19.369], [6.525, 0.986, 21.383], [4.778, 8.633, 23.395], [6.527, 7.487, 22.974], [4.751, 5.714, 15.83], [1.239, 2.32, 19.68], [10.027, 7.491, 22.971], [1.289, 7.515, 19.431], [1.253, -0.212, 19.668], [6.524, 2.238, 22.967], [8.278, 4.825, 21.874], [4.777, 6.193, 23.352], [9.912, 8.05, 17.825], [7.186, 2.602, 18.08], [9.802, 0.85, 14.712], [6.004, 0.595, 17.48], [7.871, 2.941, 15.823], [1.474, 8.11, 14.195], [2.583, 5.168, 17.667], [10.115, 8.748, 14.975], [8.314, 2.033, 14.092], [9.643, 10.084, 15.892], [3.44, 3.66, 12.214], [4.094, 9.297, 14.346], [4.918, 8.836, 15.768], [8.171, 8.961, 18.308], [2.593, 2.625, 17.559], [0.906, 0.31, 13.597], [10.128, 6.916, 16.148], [8.125, 9.832, 16.469], [1.524, 2.095, 13.069], [7.64, 2.069, 11.154], [2.564, 9.931, 14.598]]}, "run_times": ["melt and quench of 2 cells with the learned potential PET-MAD, 64 runs (163 atoms): 3,228 to 6,364 s each on 4 vCPUs (AMD EPYC, Intel Xeon).", "r²SCAN relaxation, 128 runs (163 atoms): 107 to 753 s each on 16 vCPUs (AMD EPYC, Intel Xeon).", "HSE06 single point, 4 runs (163 atoms): 547 to 902 s each on 16 vCPUs (AMD EPYC, Intel Xeon)."]}